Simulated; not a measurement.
{"formula": "Ta3RhIr2", "space_group": "P4/mmm", "property": "orbital make-up of the electronic states", "method": {"name": "r²SCAN, with Löwdin's projections of the states", "program": "our DFT code", "known_error": "In our tests on 61 crystals, our DFT code and VASP agreed within 0.05 eV on a centre and 1 point on a share nine times in ten, but another choice of orbitals often changes a share by 10 to 60% of itself, and typically moves a centre by 0.1 eV, or by 0.3 for an early metal's d and 0.7 for a metal's p."}, "notes": ["Our DFT code projects the states on free atoms' orbitals, made orthogonal by Löwdin's method, and our own script averages over energy, so counts and shares are approximate.", "A shell's centre is the mean energy of the middle 80% of its filled states, over all its element's atoms, and its marks are the means around their 10% and 90% points. Its count includes its share of the bonds, so a formally empty shell has one too.", "Energies are from the Fermi level, and states are counted down to −12 eV, or −17 for Ta 5d. A shell may have gaps between its marks, so its centre is a mean and needn't be a level. Weight in a distant band can pull a mark far out, and the centre too.", "Densities of states are of both spins, and are converged to about 5%, except beside narrow peaks and in dips. Those at the Fermi level are averaged over about 0.1 eV, so beside a steep edge they take in its tail.", "The rest of the states lies in shells that aren't named, such as most elements' outer s, or in no orbital, as between the atoms. Most metals' empty p shells aren't projected on, so their neighbours' counts and shares take in part of that weight.", "These states are calculated without spin–orbit coupling, which would split Ir 5d and Ta 5d."], "structure": {"cell": {"a": 2.866, "c": 11.511}, "sites": [["Ta", "1a", 0, 0, 0], ["Ta", "2g", 0, 0, 0.3339], ["Rh", "1d", 0.5, 0.5, 0.5], ["Ir", "2h", 0.5, 0.5, 0.1679]], "relaxed_in": "r²SCAN", "starting_structure": "a calculated one from the Alexandria database"}, "values": {"filled_shells": {"Ta 5d": {"electrons_per_atom": 3.9, "centre_eV": -2.85, "lower_mark_eV": -5.6, "upper_mark_eV": -0.4}, "Rh 4d": {"electrons_per_atom": 8.2, "centre_eV": -3.1, "lower_mark_eV": -4.9, "upper_mark_eV": -1.2}, "Ir 5d": {"electrons_per_atom": 7.9, "centre_eV": -3.46, "lower_mark_eV": -5.6, "upper_mark_eV": -1.2}}, "states_at_the_fermi_level_per_eV_per_atom": 0.7, "mean_states_per_eV_per_atom_in_ranges_from_the_fermi_level": {"−1.5 to 0 eV": 0.87, "−0.3 to 0 eV": 0.76, "0 to 0.3 eV": 0.69, "0 to 1.5 eV": 0.54}, "shares_at_the_fermi_level_percent": {"Ta 5d": 61, "Ir 5d": 17, "Rh 4d": 9, "the rest": 13}, "states_at_the_fermi_level_per_eV_per_atom_of_its_element": {"Ta 5d": 0.86, "Rh 4d": 0.37, "Ir 5d": 0.36}}, "ground_state": {"method": "r²SCAN", "program": "our DFT code", "energy_above_hull_meV_per_atom": 28, "magnetic_order": "none"}, "notes_on_the_results": {"notes": ["Within 1.5 eV of the Fermi level the density of states, per eV and atom and averaged over about 0.1 eV, is highest (1.01) at −0.65 eV. Within 1.5 eV of the Fermi level it is lowest (0.42) at +0.90 eV."]}, "run_times": {"this_property": ["Our DFT code, r²SCAN single point with density of states (6 atoms, 432 k-points, 3,174-point k-mesh for the density of states): 38 s on 4 vCPUs (AMD EPYC)."]}}